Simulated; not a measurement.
{"formula": "LaMgAu2Ga", "space_group": "I-4m2", "property": "relaxed structure and formation energy", "method": {"name": "r²SCAN", "program": "our DFT code", "known_error": "On alloys and other crystals with few anions or none in our tests, it missed measured formation enthalpies by 0.05 eV per atom and volumes by 1.5% on average. Its competing phases and elements may have used any of our builds. Put on one zero, their energies agreed within 0.13 meV per atom in nine of ten, but about one magnetic run in fifty ended in another state."}, "notes": ["A learned potential took the relaxation's first steps, and DFT finished it. No distortion of lower symmetry was looked for, except any that an order of spins or orbitals brings, so the crystal may be unstable against one.", "The values with spin–orbit coupling rest on a further run, with no atom moved. All the others leave it out. In our tests on six compounds, our DFT code and VASP differed by 0.01 eV per atom on average in the coupling's effect on the formation energy.", "The hull is built from a list of measured and predicted phases of these elements, in the same method. Most of those were relaxed by a learned potential and then loosely by DFT, which in a few left the potential's cell as it was.", "In our tests the cohesive energies of 22 transition metals missed by 0.4 eV per atom on average, and a compound carries its elements' errors in proportion.", "The states at the Fermi level are averaged over about 0.1 eV.", "The formation energy is relative to double hcp La, hcp Mg, fcc Au and α-Ga.", "Our list of phases has no other structure of this formula, so none was compared."], "caution": "Some of these results are doubtful; see the notes after them.", "values": {"formation_energy_eV_per_atom": -0.724, "energy_above_hull_meV_per_atom": 63, "cohesive_energy_eV_per_atom": 3.79, "band_gap_eV": 0.0, "states_at_fermi_level_per_eV_per_atom": 0.6, "unenhanced_sommerfeld_coefficient_mJ_per_K2_per_mol_of_atoms": 1.41, "density_g_per_cm3": 9.49, "volume_Å3_per_atom": 21.93, "magnetic_order": "none", "formation_energy_with_spin_orbit_eV_per_atom": -0.749, "band_gap_with_spin_orbit_eV": 0.0, "states_at_fermi_level_with_spin_orbit_per_eV_per_atom": 0.57, "dimensions_of_bonding": 3, "is_polar": false, "nearest_neighbours_Å": {"Au–Ga": 2.69, "Mg–Au": 2.69, "La–Au": 3.3}, "neighbours": {"La": "8 Au at 3.30 Å, 4 Mg at 3.73 Å and 4 Ga at 3.73 Å", "Mg": "4 Au at 2.69 Å, 4 Ga at 2.99 Å and 4 La at 3.73 Å", "Au": "2 Mg at 2.69 Å, 2 Ga at 2.69 Å, 1 Au at 2.80 Å and 4 La at 3.30 Å", "Ga": "4 Au at 2.69 Å, 4 Mg at 2.99 Å and 4 La at 3.73 Å"}, "lowest_mixture_of_other_formulas": [{"formula": "LaAuGa", "space_group": "Imm2", "share_of_atoms": 0.6, "formation_energy_eV_per_atom": -0.905, "structure_is_from": "Alexandria"}, {"formula": "MgAu", "space_group": "Pm-3m", "share_of_atoms": 0.4, "formation_energy_eV_per_atom": -0.61, "structure_is_from": "the Materials Project"}], "energy_above_that_mixture_meV_per_atom": 63}, "structure": {"cell": {"a": 4.226, "c": 12.279}, "sites": [["La", "2a", 0, 0, 0], ["Mg", "2c", 0, 0.5, 0.25], ["Au", "4e", 0, 0, 0.3861], ["Ga", "2d", 0, 0.5, 0.75]], "relaxed_in": "r²SCAN", "before_relaxation": {"source": "a calculated one from the Alexandria database", "space_group": "I-4m2", "cell": {"a": 4.225, "c": 12.556}, "sites": [["La", "2a", 0, 0, 0], ["Mg", "2c", 0, 0.5, 0.25], ["Au", "4e", 0, 0, 0.3878], ["Ga", "2d", 0, 0.5, 0.75]]}}, "notes_on_the_results": {"notes": ["In a separate calculation of its elastic constants at 0 K, a strain lowered the structure's energy, so it came out mechanically unstable. These values are for it undistorted.", "No lower state came from starting with parallel or opposed spins."]}, "run_times": {"relaxation_and_ground_state": ["The learned potential PET-MAD, first guess at the structure, which DFT may not use (5 atoms): 10 s on 4 vCPUs (AMD EPYC).", "Our DFT code, r²SCAN single point, 8 runs: from 4 s (5 atoms, 288 k-points, light settings) to 19 s (10 atoms, 144 k-points, spin-polarised, light settings) on 4 vCPUs (AMD EPYC), summing to 72 s.", "Our DFT code, r²SCAN single point (10 atoms, 144 k-points, spin-polarised, light settings): 16 s on 16 vCPUs (Intel Xeon).", "Our DFT code, r²SCAN relaxation, 2 runs (5 atoms, 6 steps): 11 s (400 k-points) and 22 s (800 k-points) on 4 vCPUs (AMD EPYC).", "Our DFT code, r²SCAN single point with band energies (5 atoms, 400 k-points, bands at 184 k-points): 13 s on 4 vCPUs (AMD EPYC).", "Our DFT code, r²SCAN single point with density of states (5 atoms, 243 k-points, 1,944-point k-mesh for the density of states): 10 s on 4 vCPUs (AMD EPYC).", "Our DFT code, r²SCAN+SOC single point with density of states (5 atoms, 243 k-points, 1,944-point k-mesh for the density of states): 34 s on 16 vCPUs (Intel Xeon).", "Together these used 23 vCPU-minutes."]}}